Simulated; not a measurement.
{"formula": "Rb2ZnSnF6", "space_group": "Fm-3m", "property": "band gap", "method": {"name": "HSE06, without phonons or spin–orbit coupling, but for the values that name the coupling", "program": "dft"}, "notes": ["The change that spin–orbit coupling makes to the gap is from HSE06 made self-consistent with it."], "structure": {"cell": {"a": 8.771}, "sites": [["Rb", "8c", 0.25, 0.25, 0.25], ["Zn", "4a", 0, 0, 0], ["Sn", "4b", 0.5, 0.5, 0.5], ["F", "24e", 0.232, 0, 0]], "relaxed_in": "r²SCAN", "starting_structure": "a calculated one from the Alexandria database"}, "values": {"band_gap_eV": 4.48, "gap_type": "indirect", "valence_top_at": "X", "conduction_bottom_at": "L", "least_direct_gap_eV": 5.11, "least_direct_gap_at": "L", "band_gap_with_spin_orbit_eV": 4.44, "least_direct_gap_with_spin_orbit_eV": 5.08}, "ground_state": {"method": "r²SCAN", "program": "dft", "energy_above_hull_meV_per_atom": 76, "band_gap_eV": 3.59, "band_gap_with_spin_orbit_eV": 3.56, "magnetic_order": "none"}, "notes_on_the_results": {"on_the_method": {"known_error": "In our tests on ten ionic halides to which it gave 4 to 6 eV, HSE06 was 1.1 to 2.6 eV narrower than the measured band gap."}}, "run_times": {"this_property": ["HSE06 single point with band energies, 2 runs (10 atoms, 3×3×3 k-mesh): 5 s (bands at 2 k-points) and 12 s (bands at 4 k-points) on 16 vCPUs (Intel Xeon).", "HSE06+SOC single point with band energies (10 atoms, 3×3×3 k-mesh, bands at 2 k-points): 44 s on 16 vCPUs (Intel Xeon).", "Together these used 16 vCPU-minutes."]}}